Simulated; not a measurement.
{"series": "dissociative adsorption, as the site changes (reaction: Ga(CH₃)₃(g) → Ga(CH₃)₂* + CH₃*; crystal: Si; face: (001)-2×1; cover of the other sites: H; site's atoms: Si and Ge)", "what_changes": "the site", "about": "These values are gathered from the members' own records, and the series may have further members that aren't given here. A pair of members is compared in the methods that have both. The methods disagree on it if two put it in opposite orders, each by more than any stated margin, and it's otherwise too close to tell if one is within that margin. Signs are counted likewise. A percentage is null where the mean size is within the margin. Agreement between methods doesn't show that they're right.", "quantities": [{"quantity": "the adsorption energy, in eV", "methods_and_checks": [{"for": ["at neighbouring atoms of two dimers in one row (bare Si and bare Ge)"], "about": "Plane-wave PAW DFT on slabs in the DFT code, with no zero-point terms. A learned potential proposed the structures, r²SCAN+rVV10 converged them, and any other method is a single point on those. This sort of step missed our check against measurements. Against 3 measured activation energies of hydrides' and HCl's sticking on Si(001) and Ge(001), with zero-point terms added and the lowest of our mechanisms for each, r²SCAN+rVV10 was off by 0.33 eV on average (98% of their mean size), and too low in each. On the same structures the error was 0.26 eV (77%) in HSE06-D3(BJ), 0.21 eV (62%) in rev-vdW-DF2, 0.19 eV (57%) in RPBE. An apparent activation energy of sticking is only a rough measure of the saddle's energy from the gas. RPBE has no dispersion term, so can put a state that dispersion binds, as it does a large adsorbed molecule, far too high. The methods' agreement is therefore also counted without it."}, {"for": ["at the two atoms of one dimer (bare Si and bare Ge)"], "about": "Plane-wave PAW DFT on slabs in the DFT code, with no zero-point terms. A learned potential proposed the structures, r²SCAN+rVV10 converged them, and any other method is a single point on those. This sort of step missed our check against measurements. Against 3 measured activation energies of hydrides' and HCl's sticking on Si(001) and Ge(001), with zero-point terms added and the lowest of our mechanisms for each, r²SCAN+rVV10 was off by 0.33 eV on average (98% of their mean size), and too low in each. On the same structures the error was 0.26 eV (77%) in HSE06-D3(BJ), 0.21 eV (62%) in rev-vdW-DF2, 0.19 eV (57%) in RPBE. An apparent activation energy of sticking is only a rough measure of the saddle's energy from the gas. RPBE has no dispersion term, so can put a state that dispersion binds, as it does a large adsorbed molecule, far too high. The methods' agreement is therefore also counted without it. A value “on a cluster” is a hybrid's on the slab, corrected to the named method on a cluster that is cut from it, and so isn't independent of that hybrid's."}], "members": [{"member": "at neighbouring atoms of two dimers in one row (bare Si and bare Ge)", "r²SCAN+rVV10": -0.77, "HSE06-D3(BJ)": -0.87, "rev-vdW-DF2": -0.88, "RPBE": -0.03}, {"member": "at the two atoms of one dimer (bare Si and bare Ge)", "r²SCAN+rVV10": -0.72, "HSE06-D3(BJ)": -0.79, "rev-vdW-DF2": -0.62, "RPBE": 0.22, "ωB97M-V on a cluster": -0.72}], "agreement": {"margin": 0.03, "all methods but RPBE and ωB97M-V on a cluster": {"on_each_member's_sign": {"agree": 2, "disagree": 0}, "on_each_pair's_order": {"agree": 1, "disagree": 0}}, "all methods": {"on_each_member's_sign": {"agree": 0, "disagree": 1, "too_close_to_tell": 1}, "on_each_pair's_order": {"agree": 1, "disagree": 0}}, "HSE06-D3(BJ) against r²SCAN+rVV10": {"on_each_member's_sign": {"agree": 2, "disagree": 0}, "on_each_pair's_order": {"agree": 1, "disagree": 0}, "mean_difference": -0.085, "mean_absolute_difference_as_percent_of_the_mean_size": 11.4, "mean_absolute_difference_in_changes_between_members_as_percent_of_their_mean_size": 60.0}, "rev-vdW-DF2 against r²SCAN+rVV10": {"on_each_member's_sign": {"agree": 2, "disagree": 0}, "on_each_pair's_order": {"agree": 1, "disagree": 0}, "mean_difference": -0.005, "mean_absolute_difference_as_percent_of_the_mean_size": 14.1, "mean_absolute_difference_in_changes_between_members_as_percent_of_their_mean_size": 420.0}, "RPBE against r²SCAN+rVV10": {"on_each_member's_sign": {"agree": 0, "disagree": 1, "too_close_to_tell": 1}, "on_each_pair's_order": {"agree": 1, "disagree": 0}, "mean_difference": 0.84, "mean_absolute_difference_as_percent_of_the_mean_size": 112.8, "mean_absolute_difference_in_changes_between_members_as_percent_of_their_mean_size": 400.0}}}, {"quantity": "the reaction energy, in eV", "methods_and_checks": [{"for": ["at neighbouring atoms of two dimers in one row (bare Si and bare Ge)"], "about": "Plane-wave PAW DFT on slabs in the DFT code, with no zero-point terms. A learned potential proposed the structures, r²SCAN+rVV10 converged them, and any other method is a single point on those. This sort of step missed our check against measurements. Against 3 measured activation energies of hydrides' and HCl's sticking on Si(001) and Ge(001), with zero-point terms added and the lowest of our mechanisms for each, r²SCAN+rVV10 was off by 0.33 eV on average (98% of their mean size), and too low in each. On the same structures the error was 0.26 eV (77%) in HSE06-D3(BJ), 0.21 eV (62%) in rev-vdW-DF2, 0.19 eV (57%) in RPBE. An apparent activation energy of sticking is only a rough measure of the saddle's energy from the gas. RPBE has no dispersion term, so can put a state that dispersion binds, as it does a large adsorbed molecule, far too high. The methods' agreement is therefore also counted without it."}, {"for": ["at the two atoms of one dimer (bare Si and bare Ge)"], "about": "Plane-wave PAW DFT on slabs in the DFT code, with no zero-point terms. A learned potential proposed the structures, r²SCAN+rVV10 converged them, and any other method is a single point on those. This sort of step missed our check against measurements. Against 3 measured activation energies of hydrides' and HCl's sticking on Si(001) and Ge(001), with zero-point terms added and the lowest of our mechanisms for each, r²SCAN+rVV10 was off by 0.33 eV on average (98% of their mean size), and too low in each. On the same structures the error was 0.26 eV (77%) in HSE06-D3(BJ), 0.21 eV (62%) in rev-vdW-DF2, 0.19 eV (57%) in RPBE. An apparent activation energy of sticking is only a rough measure of the saddle's energy from the gas. RPBE has no dispersion term, so can put a state that dispersion binds, as it does a large adsorbed molecule, far too high. The methods' agreement is therefore also counted without it. A value “on a cluster” is a hybrid's on the slab, corrected to the named method on a cluster that is cut from it, and so isn't independent of that hybrid's."}], "members": [{"member": "at neighbouring atoms of two dimers in one row (bare Si and bare Ge)", "r²SCAN+rVV10": -2.86, "HSE06-D3(BJ)": -3.01, "rev-vdW-DF2": -2.78, "RPBE": -2.05}, {"member": "at the two atoms of one dimer (bare Si and bare Ge)", "r²SCAN+rVV10": -2.75, "HSE06-D3(BJ)": -2.88, "rev-vdW-DF2": -2.49, "RPBE": -1.8, "ωB97M-V on a cluster": -2.84}], "agreement": {"margin": 0.03, "all methods but RPBE and ωB97M-V on a cluster": {"on_each_member's_sign": {"agree": 2, "disagree": 0}, "on_each_pair's_order": {"agree": 1, "disagree": 0}}, "all methods": {"on_each_member's_sign": {"agree": 2, "disagree": 0}, "on_each_pair's_order": {"agree": 1, "disagree": 0}}, "HSE06-D3(BJ) against r²SCAN+rVV10": {"on_each_member's_sign": {"agree": 2, "disagree": 0}, "on_each_pair's_order": {"agree": 1, "disagree": 0}, "mean_difference": -0.14, "mean_absolute_difference_as_percent_of_the_mean_size": 5.0, "mean_absolute_difference_in_changes_between_members_as_percent_of_their_mean_size": 18.2}, "rev-vdW-DF2 against r²SCAN+rVV10": {"on_each_member's_sign": {"agree": 2, "disagree": 0}, "on_each_pair's_order": {"agree": 1, "disagree": 0}, "mean_difference": 0.17, "mean_absolute_difference_as_percent_of_the_mean_size": 6.1, "mean_absolute_difference_in_changes_between_members_as_percent_of_their_mean_size": 163.6}, "RPBE against r²SCAN+rVV10": {"on_each_member's_sign": {"agree": 2, "disagree": 0}, "on_each_pair's_order": {"agree": 1, "disagree": 0}, "mean_difference": 0.88, "mean_absolute_difference_as_percent_of_the_mean_size": 31.4, "mean_absolute_difference_in_changes_between_members_as_percent_of_their_mean_size": 127.3}}}]}